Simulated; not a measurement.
{"material": "Pd₅In₃ on GaSb(001)", "family": "metallic compounds on III–V and II–VI semiconductors", "design": {"semiconductor": "GaSb", "face": "(001)", "contact": "Pd5In3"}, "name": "Pd₅In₃ on GaSb(001)", "semiconductor": "GaSb", "semiconductor_face": "(001)", "contact": "Pd5In3", "contact_structure": "relaxed from COD 1539292", "contact_space_group": "Pbam", "spin": "none, so any magnetic order is left out", "terminating_element": null, "segregated_element": null, "method": "Periodic cells of alternating semiconductor and contact, each with two interfaces and its own orientation of the contact, which takes the strain. The learned potential PET-MAD chose each cell's endings and arrangement. Our DFT code then relaxed all but the semiconductor's middle in r²SCAN (PAW, 480 eV). A barrier joins r²SCAN's Fermi level to the bulk's HSE06 band edges through the electrostatic potential in that middle, with spin–orbit coupling in the valence edge. It and the interface energy are means of the cell's two interfaces. The interface energy is against the bulk semiconductor and the strained contact, whose strain energy is the learned potential's, at the chemical potentials given, which are in the middle of any range that is left free, and against the pure element for any added atoms. That with no reservoir has each cell at the potentials that favour it least, of those that the two crystals allow. A relaxation has settled once its forces are under 0.12 eV/Å and the next step promises under 0.03 eV, or once they are under 0.35 eV/Å and two steps have gained under 0.03 eV.", "check_against_measurements": {"summary": "This method failed its comparison with measurements on such contacts. Against 47 published barriers of cleanly laid contacts on III–V crystals, nearly all pure metals and two on an antimony-covered face, it was 0.30 eV off (root mean square), and 0.19 eV too low on average. The difference between two contacts on one crystal was 0.22 eV off, which is worse than the 0.17 eV of predicting none, though the difference between two semiconductors under one metal did beat that. These compounds, the ordered alloys and interface energies are unchecked. So these values are this method's, and aren't known to be a real contact's.", "properties": {}}, "notes": ["every interface is clean and at 0 K; the search lets the outer 3 to 4 Å of each crystal mix, which for a reactive metal can take up most or all of the contact, as that may be only 11 Å thick", "the search is short and can miss the lowest arrangement, and the barriers have no image lowering or band bending", "the k-mesh is shifted to leave out the zone's centre, so states at a band's very edge aren't sampled; a negative barrier means that the Fermi level lies in the band, and its size is rough", "VASP supplied the band edges' small steps from the k-mesh to the true extrema, and the spin–orbit shift"], "caution": "Some of these results are doubtful; see the notes after them.", "electron_barrier_eV": 0.31, "hole_barrier_eV": 0.22, "hse06_band_gap_eV": 0.54, "interface_energy_J_per_m2": 0.47, "interface_energy_with_no_reservoir_J_per_m2": 0.73, "values_are": "means over the cells", "cells_without_a_result": 0, "barrier_standard_error_eV": 0.14, "barrier_standard_error_is": "from the 0.14 eV by which such a contact's cells usually scatter", "chemical_potentials_against_the_elements_eV": {"Ga": -0.23, "Sb": -0.23, "Pd": -0.47, "In": -0.78}, "cells": [{"contact_face": "(110)", "contact_strains_percent": [4.1, 2.2], "area_angstrom2": 112.8, "formula": "Ga48In32Pd61Sb48", "electron_barrier_eV": 0.31, "hole_barrier_eV": 0.22, "interface_energy_J_per_m2": 0.47, "k_mesh": [4, 2, 1], "largest_force_eV_per_angstrom": 0.063, "relaxation_settled": true, "thickest_mixed_layer_angstrom": 1.7, "contact_atoms": 93, "contact_atoms_over_3.6_angstrom_from_the_semiconductors": 56, "structure_from_the_learned_potential": {"lattice_angstrom": [[8.672, 0.0, 0.0], [0.0, 13.008, 0.0], [1.935, 6.566, 38.336]], "species": ["Pd", "Pd", "Pd", "Pd", "In", "Pd", "Pd", "In", "Pd", "Pd", "In", "In", "Pd", "Pd", "Pd", "Ga", "In", "Pd", "In", "Ga", "Pd", "Pd", "Pd", "Ga", "Ga", "Pd", "Ga", "Ga", "Pd", "Sb", "Sb", "Sb", "Sb", "Sb", "Sb", "Ga", "Ga", "Ga", "Ga", "Ga", "Ga", "Sb", "Sb", "Sb", "Sb", "Sb", "Sb", "Ga", "Ga", "Ga", "Ga", "Ga", "Ga", "Sb", "Sb", "Sb", "Sb", "Sb", "Sb", "Ga", "Ga", "Ga", "Ga", "Ga", "Ga", "Sb", "Sb", "Sb", "Sb", "Sb", "Sb", "Ga", "Ga", "Ga", "Ga", "Ga", "Ga", "Sb", "Sb", "Sb", "Sb", "Sb", "Sb", "Ga", "Ga", "Ga", "Ga", "Ga", "Ga", "Sb", "Sb", "Sb", "Sb", "Sb", "Sb", "Ga", "Ga", "Ga", "Ga", "Ga", "Ga", "Sb", "Sb", "Sb", "Sb", "Sb", "Sb", "Ga", "Ga", "Ga", "Ga", "Ga", "Ga", "Sb", "Sb", "Sb", "Sb", "Sb", "Sb", "Pd", "Pd", "Pd", "Pd", "In", "In", "Pd", "Pd", "Pd", "Pd", "In", "In", "Pd", "Pd", "Pd", "Pd", "In", "In", "Pd", "Pd", "Pd", "Pd", "In", "In", "Pd", "Pd", "Pd", "Pd", "In", "In", "In", "In", "Pd", "Pd", "Pd", "Pd", "In", "In", "Pd", "Pd", "Pd", "Pd", "In", "In", "Pd", "Pd", "Pd", "Pd", "In", "In", "Pd", "Pd", "Pd", "Pd", "In", "In", "Pd", "Pd", "Pd", "Pd", "In", "In", "In", "In", "Pd", "Pd", "Pd", "Pd", "In", "In"], "cartesian_positions_angstrom": [[4.55, 1.283, -15.111], [0.172, 1.283, -14.982], [2.396, 6.154, -14.987], [6.699, 6.169, -14.897], [0.238, 7.914, -14.343], [6.693, 3.319, -14.247], [2.458, 9.961, -14.174], [4.609, 7.857, -14.145], [6.744, 9.728, -14.104], [2.292, 3.244, -13.962], [0.241, 11.801, -13.907], [4.567, 11.827, -13.872], [0.222, 5.203, -13.221], [2.378, 0.5, -12.931], [6.76, 0.38, -12.867], [2.936, 5.329, -12.691], [4.73, 2.184, -12.66], [2.244, 7.713, -12.549], [8.541, 2.478, -12.527], [6.234, 5.153, -12.524], [7.29, 7.386, -12.25], [0.26, 9.762, -12.151], [4.547, 9.722, -12.102], [2.404, 11.102, -11.866], [6.758, 11.019, -11.859], [4.666, 6.906, -11.526], [2.271, 2.563, -11.302], [0.623, 6.47, -11.101], [4.343, 4.208, -10.956], [2.165, 8.847, -10.171], [6.418, 8.759, -10.204], [6.581, 0.484, -10.164], [2.251, 0.131, -10.084], [6.698, 3.516, -9.98], [2.0, 4.623, -9.613], [0.028, -0.012, -8.581], [8.612, 8.716, -8.575], [4.423, 0.036, -8.554], [4.319, 8.679, -8.504], [4.45, 4.315, -8.371], [8.495, 4.251, -8.15], [4.332, 2.134, -6.89], [4.36, 6.53, -6.919], [4.353, 10.868, -6.967], [0.014, 2.027, -6.831], [-0.038, 6.572, -6.91], [-0.006, 10.854, -6.967], [6.504, 10.84, -5.366], [6.504, 2.168, -5.366], [6.504, 6.504, -5.366], [2.168, 10.84, -5.366], [2.168, 2.168, -5.366], [2.168, 6.504, -5.366], [6.504, 13.008, -3.833], [6.504, 4.336, -3.833], [6.504, 8.672, -3.833], [2.168, 13.008, -3.833], [2.168, 4.336, -3.833], [2.168, 8.672, -3.833], [0.0, 8.672, -2.3], [0.0, 0.0, -2.3], [0.0, 4.336, -2.3], [4.336, 8.672, -2.3], [4.336, 0.0, -2.3], [4.336, 4.336, -2.3], [0.0, 10.84, -0.766], [0.0, 2.168, -0.766], [0.0, 6.504, -0.766], [4.336, 10.84, -0.766], [4.336, 2.168, -0.766], [4.336, 6.504, -0.766], [2.168, 6.504, 0.766], [2.168, 10.84, 0.766], [2.168, 2.168, 0.766], [6.504, 6.504, 0.766], [6.504, 10.84, 0.766], [6.504, 2.168, 0.766], [2.168, 8.672, 2.3], [2.168, 13.008, 2.3], [2.168, 4.336, 2.3], [6.504, 8.672, 2.3], [6.504, 13.008, 2.3], [6.504, 4.336, 2.3], [4.336, 4.336, 3.833], [4.336, 8.672, 3.833], [4.336, 0.0, 3.833], [0.0, 4.336, 3.833], [0.0, 8.672, 3.833], [0.0, 0.0, 3.833], [4.336, 6.504, 5.366], [4.336, 10.84, 5.366], [4.336, 2.168, 5.366], [0.0, 6.504, 5.366], [0.0, 10.84, 5.366], [0.0, 2.168, 5.366], [6.504, 2.105, 6.9], [6.504, 6.471, 6.882], [6.504, 10.931, 6.92], [2.168, 2.106, 6.9], [2.168, 6.471, 6.882], [2.168, 10.932, 6.92], [2.169, 8.683, 8.334], [6.506, 8.684, 8.335], [6.502, 4.274, 8.405], [2.163, 4.274, 8.405], [6.501, 0.05, 8.586], [2.164, 0.051, 8.586], [0.001, 8.609, 9.823], [4.337, 8.611, 9.821], [8.667, 4.292, 9.931], [4.331, 4.291, 9.924], [8.668, 0.071, 10.185], [4.331, 0.074, 10.183], [0.017, 6.49, 11.373], [4.355, 6.489, 11.365], [0.003, 10.67, 11.493], [4.337, 10.673, 11.49], [0.007, 2.501, 11.952], [4.343, 2.5, 11.944], [4.324, 0.044, 12.796], [8.664, 0.041, 12.797], [2.169, 10.881, 12.833], [6.502, 10.883, 12.83], [6.508, 5.322, 13.091], [2.177, 5.32, 13.085], [6.506, 2.555, 13.427], [2.179, 2.552, 13.428], [8.667, 6.96, 13.922], [4.331, 6.967, 13.91], [2.161, 8.734, 14.355], [6.503, 8.734, 14.348], [4.34, 4.214, 14.597], [0.008, 4.198, 14.574], [4.335, 10.754, 14.555], [-0.003, 10.743, 14.55], [2.163, 12.884, 14.609], [6.495, 12.885, 14.605], [4.331, 1.472, 15.321], [8.668, 1.468, 15.318], [6.491, 6.298, 15.645], [2.174, 6.29, 15.641], [6.506, 3.314, 16.082], [2.17, 3.308, 16.087], [4.334, 8.41, 16.212], [8.66, 8.407, 16.225], [6.496, 10.524, 16.526], [2.162, 10.529, 16.528], [4.331, 12.189, 16.913], [8.663, 12.181, 16.901], [4.334, 5.655, 17.041], [8.67, 5.634, 16.996], [6.501, 0.832, 17.326], [2.161, 0.825, 17.337], [4.339, 2.958, 17.764], [8.672, 2.943, 17.764], [6.49, 8.085, 17.902], [2.166, 8.076, 17.876], [6.511, 5.071, 18.469], [2.159, 5.08, 18.475], [4.325, 9.934, 18.533], [8.655, 9.936, 18.551], [6.505, 11.657, 19.233], [2.144, 11.647, 19.227], [4.351, 0.573, 19.37], [8.656, 0.545, 19.365], [4.323, 7.119, 19.443], [8.668, 7.089, 19.37], [6.504, 2.521, 19.532], [2.171, 2.532, 19.521], [4.341, 4.314, 20.295], [8.672, 4.306, 20.289], [6.462, 9.129, 20.393], [2.156, 9.118, 20.356], [6.499, 6.119, 20.957], [2.149, 6.14, 20.972], [4.353, 11.217, 21.007], [8.606, 11.194, 21.08], [6.503, 0.32, 21.453], [2.175, 0.356, 21.367], [4.366, 2.011, 21.803], [8.661, 1.974, 21.78], [4.287, 8.541, 21.856], [8.661, 8.454, 21.756], [6.541, 3.663, 22.242], [2.17, 3.663, 22.209], [4.32, 5.91, 22.689], [8.659, 5.798, 22.744], [6.422, 10.897, 22.824], [2.174, 10.855, 22.618]]}, "structure_relaxed_in_r2scan": {"lattice_angstrom": [[8.672, 0.0, 0.0], [0.0, 13.008, 0.0], [1.904, 6.557, 38.302]], "species": ["Pd", "Pd", "Pd", "Pd", "In", "Pd", "Pd", "In", "Pd", "Pd", "In", "In", "Pd", "Pd", "Pd", "Ga", "In", "Pd", "In", "Ga", "Pd", "Pd", "Pd", "Ga", "Ga", "Pd", "Ga", "Ga", "Pd", "Sb", "Sb", "Sb", "Sb", "Sb", "Sb", "Ga", "Ga", "Ga", "Ga", "Ga", "Ga", "Sb", "Sb", "Sb", "Sb", "Sb", "Sb", "Ga", "Ga", "Ga", "Ga", "Ga", "Ga", "Sb", "Sb", "Sb", "Sb", "Sb", "Sb", "Ga", "Ga", "Ga", "Ga", "Ga", "Ga", "Sb", "Sb", "Sb", "Sb", "Sb", "Sb", "Ga", "Ga", "Ga", "Ga", "Ga", "Ga", "Sb", "Sb", "Sb", "Sb", "Sb", "Sb", "Ga", "Ga", "Ga", "Ga", "Ga", "Ga", "Sb", "Sb", "Sb", "Sb", "Sb", "Sb", "Ga", "Ga", "Ga", "Ga", "Ga", "Ga", "Sb", "Sb", "Sb", "Sb", "Sb", "Sb", "Ga", "Ga", "Ga", "Ga", "Ga", "Ga", "Sb", "Sb", "Sb", "Sb", "Sb", "Sb", "Pd", "Pd", "Pd", "Pd", "In", "In", "Pd", "Pd", "Pd", "Pd", "In", "In", "Pd", "Pd", "Pd", "Pd", "In", "In", "Pd", "Pd", "Pd", "Pd", "In", "In", "Pd", "Pd", "Pd", "Pd", "In", "In", "In", "In", "Pd", "Pd", "Pd", "Pd", "In", "In", "Pd", "Pd", "Pd", "Pd", "In", "In", "Pd", "Pd", "Pd", "Pd", "In", "In", "Pd", "Pd", "Pd", "Pd", "In", "In", "Pd", "Pd", "Pd", "Pd", "In", "In", "In", "In", "Pd", "Pd", "Pd", "Pd", "In", "In"], "cartesian_positions_angstrom": [[4.576, 1.307, -15.114], [0.204, 1.314, -15.004], [2.41, 6.171, -14.985], [6.716, 6.191, -14.907], [0.252, 7.916, -14.341], [6.713, 3.329, -14.25], [2.492, 9.992, -14.191], [4.619, 7.861, -14.179], [6.803, 9.733, -14.142], [2.331, 3.252, -13.94], [0.259, 11.831, -13.914], [4.583, 11.843, -13.896], [0.216, 5.228, -13.217], [2.384, 0.485, -12.979], [6.748, 0.372, -12.888], [2.948, 5.362, -12.698], [4.738, 2.2, -12.661], [2.272, 7.758, -12.542], [8.574, 2.48, -12.525], [6.27, 5.172, -12.541], [7.345, 7.415, -12.192], [0.298, 9.799, -12.2], [4.596, 9.734, -12.178], [2.466, 11.076, -11.846], [6.793, 10.998, -11.885], [4.701, 6.894, -11.583], [2.298, 2.541, -11.278], [0.686, 6.475, -11.088], [4.34, 4.218, -10.952], [2.077, 8.855, -10.115], [6.318, 8.8, -10.191], [6.601, 0.51, -10.172], [2.282, 0.116, -10.089], [6.72, 3.502, -10.006], [1.979, 4.59, -9.592], [0.04, -0.032, -8.594], [8.536, 8.723, -8.572], [4.453, 0.027, -8.554], [4.264, 8.671, -8.485], [4.464, 4.315, -8.391], [8.468, 4.256, -8.118], [4.336, 2.134, -6.904], [4.357, 6.51, -6.906], [4.348, 10.869, -6.958], [0.009, 2.01, -6.836], [-0.052, 6.584, -6.895], [-0.012, 10.85, -6.957], [6.504, 10.84, -5.366], [6.504, 2.168, -5.366], [6.504, 6.504, -5.366], [2.168, 10.84, -5.366], [2.168, 2.168, -5.366], [2.168, 6.504, -5.366], [6.504, 13.008, -3.833], [6.504, 4.336, -3.833], [6.504, 8.672, -3.833], [2.168, 13.008, -3.833], [2.168, 4.336, -3.833], [2.168, 8.672, -3.833], [0.0, 8.672, -2.3], [0.0, 0.0, -2.3], [0.0, 4.336, -2.3], [4.336, 8.672, -2.3], [4.336, 0.0, -2.3], [4.336, 4.336, -2.3], [0.0, 10.84, -0.766], [0.0, 2.168, -0.766], [0.0, 6.504, -0.766], [4.336, 10.84, -0.766], [4.336, 2.168, -0.766], [4.336, 6.504, -0.766], [2.168, 6.504, 0.766], [2.168, 10.84, 0.766], [2.168, 2.168, 0.766], [6.504, 6.504, 0.766], [6.504, 10.84, 0.766], [6.504, 2.168, 0.766], [2.168, 8.672, 2.3], [2.168, 13.008, 2.3], [2.168, 4.336, 2.3], [6.504, 8.672, 2.3], [6.504, 13.008, 2.3], [6.504, 4.336, 2.3], [4.336, 4.336, 3.833], [4.336, 8.672, 3.833], [4.336, 0.0, 3.833], [0.0, 4.336, 3.833], [0.0, 8.672, 3.833], [0.0, 0.0, 3.833], [4.336, 6.504, 5.366], [4.336, 10.84, 5.366], [4.336, 2.168, 5.366], [0.0, 6.504, 5.366], [0.0, 10.84, 5.366], [0.0, 2.168, 5.366], [6.504, 2.111, 6.902], [6.504, 6.475, 6.898], [6.505, 10.941, 6.934], [2.168, 2.111, 6.902], [2.168, 6.475, 6.898], [2.168, 10.942, 6.935], [2.169, 8.696, 8.354], [6.504, 8.696, 8.354], [6.504, 4.273, 8.41], [2.161, 4.273, 8.41], [6.505, 0.068, 8.598], [2.166, 0.069, 8.598], [0.0, 8.614, 9.845], [4.336, 8.62, 9.848], [8.668, 4.279, 9.942], [4.332, 4.282, 9.926], [8.672, 0.089, 10.204], [4.336, 0.093, 10.198], [0.011, 6.477, 11.372], [4.348, 6.474, 11.361], [-0.002, 10.719, 11.446], [4.328, 10.728, 11.452], [0.007, 2.455, 11.918], [4.341, 2.446, 11.884], [4.329, 0.052, 12.887], [8.666, 0.041, 12.885], [2.162, 10.91, 12.844], [6.501, 10.911, 12.835], [6.506, 5.323, 13.063], [2.179, 5.322, 13.06], [6.495, 2.507, 13.414], [2.187, 2.503, 13.416], [8.674, 6.966, 13.939], [4.338, 6.969, 13.926], [2.161, 8.731, 14.36], [6.505, 8.734, 14.356], [4.342, 4.206, 14.591], [0.009, 4.185, 14.55], [4.336, 10.745, 14.588], [-0.007, 10.729, 14.587], [2.168, 12.881, 14.648], [6.494, 12.878, 14.644], [4.332, 1.473, 15.376], [8.668, 1.468, 15.366], [6.501, 6.261, 15.641], [2.183, 6.254, 15.64], [6.511, 3.324, 16.06], [2.17, 3.319, 16.063], [4.334, 8.418, 16.211], [8.664, 8.412, 16.236], [6.495, 10.517, 16.549], [2.163, 10.523, 16.545], [4.328, 12.173, 16.927], [8.664, 12.168, 16.906], [4.343, 5.655, 17.032], [8.679, 5.629, 16.986], [6.5, 0.821, 17.325], [2.162, 0.817, 17.342], [4.341, 2.966, 17.757], [8.674, 2.945, 17.761], [6.486, 8.054, 17.88], [2.172, 8.051, 17.862], [6.519, 5.062, 18.465], [2.171, 5.071, 18.469], [4.324, 9.912, 18.543], [8.652, 9.92, 18.554], [6.504, 11.642, 19.226], [2.138, 11.627, 19.22], [4.352, 0.586, 19.352], [8.655, 0.54, 19.342], [4.325, 7.106, 19.425], [8.667, 7.08, 19.347], [6.507, 2.521, 19.51], [2.177, 2.532, 19.502], [4.35, 4.313, 20.293], [8.688, 4.308, 20.284], [6.457, 9.107, 20.371], [2.156, 9.086, 20.352], [6.5, 6.126, 20.941], [2.145, 6.146, 20.95], [4.337, 11.228, 20.984], [8.615, 11.199, 21.057], [6.501, 0.329, 21.418], [2.179, 0.36, 21.344], [4.368, 2.01, 21.783], [8.667, 1.964, 21.742], [4.291, 8.563, 21.829], [8.652, 8.465, 21.722], [6.554, 3.655, 22.179], [2.183, 3.654, 22.162], [4.31, 5.94, 22.656], [8.653, 5.811, 22.711], [6.416, 10.886, 22.789], [2.17, 10.833, 22.602]]}}], "notes_on_the_results": {"notes": ["in its cell the two crystals have mixed, so the interface isn't abrupt: the barrier there is that of the mixed layer found, and not of the contact's own crystal and face, and the interface energy includes the heat of that reaction, as far as this thin cell and short search let it go", "the search could add or remove atoms at the chemical potentials given, as if from a reservoir, and the interface energy includes what that gained; had the two crystals been their only source, with pure elements left over, the same cells would give 0.73 J/m², or less if those elements reacted in turn", "the calculated gap is 0.2 to 0.4 eV narrower than the measured one"]}, "run_times": ["structure search with the learned potential PET-MAD (189 atoms): 988 s on 16 vCPUs (AMD EPYC).", "r²SCAN relaxation in our DFT code (189 atoms): 236 s on 60 vCPUs (Intel Xeon).", "r²SCAN single point in our DFT code (189 atoms): 827 s on 60 vCPUs (Intel Xeon)."]}